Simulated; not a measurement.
{"formula": "Al5C3N", "space_group": "P6_3/mmc", "property": "Seebeck coefficient against doping and temperature", "of": {"carriers": "electrons"}, "method": {"name": "Boltzmann equation at a constant relaxation time, on HSE06's bands with spin–orbit coupling, as our own script fitted them to its levels and r²SCAN's", "program": "The DFT code and BoltzTraP2 26.3.1", "known_error": "In our only tests with gaps over 1 eV in r²SCAN, on three oxides and TiCoSb, whose gaps reach 2.2 eV, it fell short of all 14 measured coefficients, typically by a third. Our checks add no k-points between the lines that a note describes, so a value can occasionally be off by several times what they show, above all where many bands cross near an edge, as in a supercell."}, "notes": ["Each mass is that of one parabolic band with as many electrons and the same conductivity or Seebeck coefficient.", "The values without an axis are for grains of all orientations side by side.", "While one sign of carrier conducts, the coefficient depends on how the relaxation time changes with energy, and not on its length. The second set of values has scattering in proportion to the density of states, which in doped crystals missed measurements by more, nearly always falling short, and sometimes had the wrong sign.", "The highest power factor is sought among the dopings of 10¹⁷ to 10²¹ per cm³ that give the coefficient the carriers' own sign, and leave the Fermi level within 0.5 eV of the gap.", "Doping only moves the Fermi level in the static crystal's bands, which is crude at 10²¹ per cm³. Phonon drag and polarons are left out, and whether the crystal can be so doped or so heated isn't calculated.", "The remaining notes are on the crystal's structure and ground state.", "A measured crystal that otherwise matches it is reported with a distortion to a lower symmetry, which the calculated one lacks.", "The gap in r²SCAN is typically 20 to 30% too narrow, by our tests."], "structure": {"cell": {"a": 3.328, "c": 20.805}, "sites": [["Al", "2c", "1/3", "2/3", 0.25], ["Al", "4e", 0, 0, 0.1541], ["Al", "4f", "1/3", "2/3", 0.0479], ["C", "2a", 0, 0, 0], ["C", "4f", "1/3", "2/3", 0.1401], ["N", "2b", 0, 0, 0.25]], "relaxed_in": "r²SCAN", "starting_structure": "a calculated one from the Alexandria database"}, "values": {"net_doping_per_cm3": [1e+18, 1e+19, 1e+20, 1e+21], "seebeck_coefficient_microvolt_per_K": {"300 K": [-468, -273, -108, -27], "600 K": [-564, -367, -183, -53], "900 K": [-621, -423, -232, -75]}, "seebeck_coefficient_with_scattering_by_density_of_states_microvolt_per_K": {"300 K": [-418, -226, -69, -23], "600 K": [-506, -310, -130, -41], "900 K": [-562, -365, -178, -57]}, "seebeck_coefficient_by_axis_microvolt_per_K": {"a": {"300 K": [-470, -276, -111, -29], "600 K": [-570, -373, -190, -56], "900 K": [-629, -431, -240, -79]}, "c": {"300 K": [-458, -264, null, null], "600 K": [-537, -339, null, null], "900 K": [null, null, null, null]}}, "conductivity_over_relaxation_time_1e18_per_ohm_m_s": {"300 K": [0.079, 0.78, 7.5, 60], "600 K": [0.074, 0.74, 7.2, 59], "900 K": [0.07, 0.7, 6.8, 57]}, "conductivity_over_relaxation_time_by_axis_1e18_per_ohm_m_s": {"a": {"300 K": [0.094, 0.94, 9.2, 84], "600 K": [0.091, 0.91, 9.0, 82], "900 K": [0.089, 0.89, 8.8, 80]}, "c": {"300 K": [0.048, 0.48, null, null], "600 K": [0.04, 0.39, null, null], "900 K": [null, null, null, null]}}, "fermi_level_above_the_conduction_band_bottom_eV": {"300 K": [-0.07, -0.01, 0.09, 0.36], "600 K": [-0.21, -0.09, 0.06, 0.36], "900 K": [-0.36, -0.18, 0.02, 0.35]}, "conductivity_mass_in_electron_masses": {"300 K": [0.36, 0.36, 0.37, 0.47], "600 K": [0.38, 0.38, 0.39, 0.48], "900 K": [0.4, 0.41, 0.41, 0.49]}, "seebeck_mass_in_electron_masses": {"300 K": [0.82, 0.82, 0.85, 0.91], "600 K": [0.87, 0.87, 0.89, 0.89], "900 K": [0.89, 0.9, 0.91, 0.86]}, "highest_power_factor_over_relaxation_time_1e10_W_per_m_K2_s": {"300 K": 8.9, "600 K": 26, "900 K": 45}, "doping_at_that_power_factor_per_cm3": {"300 K": 7e+19, "600 K": 2e+20, "900 K": 3e+20}, "seebeck_coefficient_at_that_power_factor_microvolt_per_K": {"300 K": -128, "600 K": -126, "900 K": -145}, "gap_of_these_bands_eV": 2.31}, "ground_state": {"method": "r²SCAN", "program": "dft", "energy_above_hull_meV_per_atom": 47, "magnetic_order": "none"}, "notes_on_the_results": {"notes": ["The bands are r²SCAN's, corrected by a fit to HSE06's own levels at 46 k-points. Near the edges the fit misses a point that is left out of it by about 2 meV, on average.", "The bands have a gap of 2.31 eV, against a gap of 1.84 eV in r²SCAN with spin–orbit coupling.", "The sums count the calculated bands' states within 1.2 eV of the band edges, with BoltzTraP2's limit on the Fermi function's argument (fd._FD_XMAX) set to 60. For the second set, our script finds the mean squared velocity at each energy in bins of 0.005 meV, on up to eight randomly shifted k-meshes.", "BoltzTraP2 interpolated the bands from 249 k-points that symmetry leaves distinct, and misses further points near the edges by about 2 meV. The crystal's lattice planes lie up to 20.8 Å apart, so each k-point near a band edge was put on a line of 16 across the zone, at right angles to those planes. As a check, the sums were repeated with lines of half as many, and with a Fourier series that is smoother from one line to the next, each time with other random shifts. That changes the given tables of Seebeck coefficients and conductivities by 5% or less, with a coefficient's size taken as at least 86 μV/K and at most 500. Any that it changes by over 5%, or doesn't give, is null, as is an axis's coefficient wherever its conductivity is. So is any mass or power factor that rests on one, or itself changes by over 10%, or whose best doping isn't settled."]}, "run_times": {"this_property": ["r²SCAN+SOC single point with band energies, 6 runs (18 atoms, 98 k-points): from 6 s (bands at 3 k-points) to 25 s (bands at 57 k-points) on 16 vCPUs (Intel Xeon), summing to 71 s.", "Gaussian-process model of a hybrid's correction to the bands, 3 runs: 1 to 2 s each on 4 vCPUs (AMD EPYC), summing to 4 s.", "HSE06+SOC single point with band energies, 2 runs (18 atoms, 36 k-points, light settings): 58 s (bands at 22 k-points) and 81 s (bands at 17 k-points) on 16 vCPUs (AMD EPYC).", "r²SCAN+SOC single point with band energies (18 atoms, 98 k-points, bands at 167 k-points): 37 s on 16 vCPUs (Intel Xeon).", "BoltzTraP2, band interpolation and Boltzmann transport, 3 runs (18 atoms, 16 bands): from 22 s (141 irreducible k-points) to 52 s (249 irreducible k-points) on 4 vCPUs (AMD EPYC), summing to 1.9 min.", "Together these used 74 vCPU-minutes."]}}